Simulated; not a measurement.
{"formula": "Ni2ZnIn2", "space_group": "P-3m1", "property": "orbital make-up of the electronic states", "method": {"name": "r²SCAN, with Löwdin's projections of the states", "program": "our DFT code", "known_error": "In our tests on 61 crystals, our DFT code and VASP agreed within 0.05 eV on a centre and 1 point on a share nine times in ten, but another choice of orbitals often changes a share by 10 to 60% of itself, and typically moves a centre by 0.1 eV, or by 0.3 for an early metal's d and 0.7 for a metal's p."}, "notes": ["Our DFT code projects the states on free atoms' orbitals, made orthogonal by Löwdin's method, and our own script averages over energy, so counts and shares are approximate.", "A shell's centre is the mean energy of the middle 80% of its filled states, over all its element's atoms, and its marks are the means around their 10% and 90% points. Its count includes its share of the bonds, so a formally empty shell has one too.", "In our tests against measurement (in arXiv:1505.05245 and arXiv:2007.11150), r²SCAN put the d states of Zn and Cd 1.6 to 3.2 eV too high.", "Energies are from the Fermi level, and states are counted down to −12 eV, or −17 for Zn 3d, In 5s and In 5p. A shell may have gaps between its marks, so its centre is a mean and needn't be a level. Weight in a distant band can pull a mark far out, and the centre too.", "Densities of states are of both spins, and are converged to about 5%, except beside narrow peaks and in dips. Those at the Fermi level are averaged over about 0.1 eV, so beside a steep edge they take in its tail.", "The rest of the states lies in shells that aren't named, such as most elements' outer s, or in no orbital, as between the atoms. Most metals' empty p shells aren't projected on, so their neighbours' counts and shares take in part of that weight.", "These states are calculated without spin–orbit coupling, which would split In 5p."], "structure": {"cell": {"a": 4.177, "c": 5.326}, "sites": [["Ni", "2d", "1/3", "2/3", 0.1347], ["Zn", "1a", 0, 0, 0], ["In", "2d", "1/3", "2/3", 0.6539]], "relaxed_in": "r²SCAN", "starting_structure": "a guess, made by putting other elements into a known structure and scaling its cell"}, "values": {"filled_shells": {"Ni 3d": {"electrons_per_atom": 9.0, "centre_eV": -1.65, "lower_mark_eV": -3.0, "upper_mark_eV": -0.8}, "Zn 3d": {"electrons_per_atom": 10.0, "centre_eV": -7.22, "lower_mark_eV": -7.5, "upper_mark_eV": -6.8}, "In 5s": {"electrons_per_atom": 1.2, "centre_eV": -6.13, "lower_mark_eV": -9.0, "upper_mark_eV": -2.7}, "In 5p": {"electrons_per_atom": 2.4, "centre_eV": -3.46, "lower_mark_eV": -7.6, "upper_mark_eV": -0.7}}, "states_at_the_fermi_level_per_eV_per_atom": 0.38, "mean_states_per_eV_per_atom_in_ranges_from_the_fermi_level": {"−1.5 to 0 eV": 1.34, "−0.3 to 0 eV": 0.47, "0 to 0.3 eV": 0.33, "0 to 1.5 eV": 0.26}, "shares_at_the_fermi_level_percent": {"Ni 3d": 49, "In 5p": 31, "In 5s": 5, "Zn 3d": 1, "the rest": 14}, "states_at_the_fermi_level_per_eV_per_atom_of_its_element": {"Ni 3d": 0.46, "Zn 3d": 0.012, "In 5s": 0.048, "In 5p": 0.3}}, "ground_state": {"method": "r²SCAN", "program": "our DFT code", "energy_above_hull_meV_per_atom": 20, "magnetic_order": "none"}, "notes_on_the_results": {"notes": ["Within 1.5 eV of the Fermi level the density of states, per eV and atom and averaged over about 0.1 eV, is highest (3.67) at −1.20 eV. It stays above half of that from −1.53 to −1.02 eV, which reaches beyond those 1.5 eV. Within 1.5 eV of the Fermi level it is lowest (0.19) at the upper end of that range."]}, "run_times": {"this_property": ["Our DFT code, r²SCAN single point with density of states (5 atoms, 700 k-points, 4,212-point k-mesh for the density of states): 39 s on 4 vCPUs (Intel Xeon)."]}}